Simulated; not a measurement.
{"material": "Sn(100) on B-ended ZrB₂(0001) (aluminium diboride structure)", "family": "metal films on borides", "design": {"metal": "Sn(100)", "substrate": "ZrB2(0001):B"}, "interface": "Sn(100) on B-ended ZrB₂(0001) (aluminium diboride structure)", "metal_structure": "β-tin", "model": "A clean film on a clean face, at 0 K. It is strained to a common cell with at least six of its atoms to a layer, and never to a smaller one or a multiple of that, even where the two lattices match, so it usually meets the face at many different sites. The work of adhesion is the work to part them, or twice the metal's surface energy if that is less. The contact angle follows from it by the Young–Dupré equation.", "method": "r²SCAN+rVV10 with PAW at 450 eV, in the DFT code. The learned potential PET-MAD searched for the face's reconstruction and the film's placing, and DFT relaxed the lowest that it found, with the ceramic's lower half held and the film's outer layers rigid. There is no dipole correction. Each material's crystal and surface energy, and an insulator's band edges, were calculated once beforehand, and aren't among this design's timed runs.", "check_against_measurements": {"summary": "The work of adhesion was compared with published wetting, mostly read at second hand (Samsonov 1973, Passerone 2006 and 2007, and others). Nearly all is of liquid drops, whose works were divided by 0.78, the median ratio of the liquids' measured tensions to the calculated surface energies. On 18 pairs, changes were 1.21 J/m² off, against 1.36 for predicting none. All 18 were calculated to wet fully, though 13 were measured at over 90°, perhaps on oxidised faces. Each value is then twice the metal's surface energy, whatever the substrate. With one disputed pair, Cu on TiB₂, the method is no better than predicting no change. The height is unchecked. Those pairs are all on TiB₂, ZrB₂ and HfB₂, so the other borides are unchecked, as are films of Sb, Bi and compounds.", "properties": {"work of adhesion": {"bar": "missed, with an error in a change of 1.21 J/m² where at most 0.45 was allowed, and 55% of signs right where 80% were needed", "least_change_taken_as_resolved": "1.3 J/m²"}}}, "work_of_adhesion_J_per_m2": 1.19, "work_to_part_J_per_m2": 2.4, "work_to_part_before_sides_relax_J_per_m2": 2.67, "work_to_part_by_PET_MAD_J_per_m2": 1.54, "contact_angle_degrees": 0, "metal_surface_energy_J_per_m2": 0.59, "ceramic_surface_energy_mean_of_both_faces_J_per_m2": 4.35, "first_layer_above_highest_ceramic_atom_angstrom": 2.29, "first_layer_to_nearest_ceramic_atom": {"Sn–B": {"least_angstrom": 2.37, "mean_angstrom": 2.43}, "Sn–Zr": {"least_angstrom": 3.57, "mean_angstrom": 4.27}}, "area_angstrom2": 112.7, "film_principal_strains": [0.0438, -0.0278], "angle_as_laid_between_film_shortest_in_plane_bond_and_face_shortest_repeat_degrees": 2.2, "k_mesh": [3, 3, 1], "structure_relaxed_by_PET_MAD": {"cell_angstrom": [[-11.074, 2.74, 0.0], [-7.91, -8.22, 0.0], [0.0, 0.0, 31.125]], "elements": ["B", "B", "B", "B", "B", "B", "B", "B", "B", "B", "B", "B", "B", "B", "B", "B", "B", "B", "B", "B", "B", "B", "B", "B", "B", "B", "Zr", "Zr", "Zr", "Zr", "Zr", "Zr", "Zr", "Zr", "Zr", "Zr", "Zr", "Zr", "Zr", "B", "B", "B", "B", "B", "B", "B", "B", "B", "B", "B", "B", "B", "B", "B", "B", "B", "B", "B", "B", "B", "B", "B", "B", "B", "B", "Zr", "Zr", "Zr", "Zr", "Zr", "Zr", "Zr", "Zr", "Zr", "Zr", "Zr", "Zr", "Zr", "B", "B", "B", "B", "B", "B", "B", "B", "B", "B", "B", "B", "B", "B", "B", "B", "B", "B", "B", "B", "B", "B", "B", "B", "B", "B", "Zr", "Zr", "Zr", "Zr", "Zr", "Zr", "Zr", "Zr", "Zr", "Zr", "Zr", "Zr", "Zr", "Sn", "Sn", "Sn", "Sn", "Sn", "Sn", "Sn", "Sn", "Sn", "Sn", "Sn", "Sn", "Sn", "Sn", "Sn", "Sn", "Sn", "Sn", "Sn", "Sn", "Sn", "Sn", "Sn", "Sn", "Sn", "Sn", "Sn", "Sn", "Sn", "Sn", "Sn", "Sn", "Sn", "Sn", "Sn", "Sn", "Sn", "Sn", "Sn", "Sn", "Sn", "Sn", "Sn", "Sn", "Sn", "Sn", "Sn", "Sn"], "positions_angstrom": [[-7.899, 0.919, 14.241], [-14.236, -4.568, 14.288], [-12.669, -1.832, 14.28], [-4.728, 0.904, 14.268], [-11.072, -4.563, 14.259], [-9.485, -1.82, 14.296], [-9.491, -7.313, 14.282], [-7.902, -4.543, 14.296], [-6.315, -1.817, 14.25], [-17.407, -4.558, 14.249], [-4.755, -4.564, 14.248], [-3.161, -1.839, 14.237], [-11.071, 0.907, 14.248], [-14.242, -6.39, 14.254], [-12.664, -3.652, 14.296], [-11.065, -0.905, 14.263], [-11.064, -6.407, 14.29], [-9.484, -3.642, 14.283], [-7.901, -0.891, 14.258], [-7.91, -6.4, 14.26], [-6.33, -3.643, 14.236], [-4.729, -0.91, 14.221], [-15.833, -3.656, 14.25], [-14.239, -0.92, 14.223], [-1.572, -0.926, 14.254], [-9.488, 1.829, 14.267], [-15.819, -5.472, 12.517], [-14.252, -2.741, 12.508], [-12.655, -0.015, 12.52], [-12.645, -5.485, 12.535], [-11.077, -2.74, 12.542], [-9.481, 0.001, 12.517], [-9.486, -5.47, 12.543], [-7.902, -2.721, 12.508], [-6.31, 0.008, 12.514], [-6.339, -5.468, 12.518], [-4.746, -2.74, 12.452], [-3.15, -0.014, 12.497], [-11.076, 2.736, 12.518], [-7.906, 0.917, 10.733], [-14.234, -4.567, 10.737], [-12.651, -1.831, 10.736], [-4.741, 0.919, 10.734], [-11.071, -4.565, 10.74], [-9.492, -1.826, 10.738], [-9.488, -7.303, 10.735], [-7.914, -4.565, 10.737], [-6.33, -1.821, 10.725], [-17.403, -4.565, 10.734], [-4.747, -4.571, 10.726], [-3.156, -1.828, 10.724], [-11.071, 0.911, 10.733], [-14.235, -6.391, 10.736], [-12.652, -3.656, 10.742], [-11.071, -0.916, 10.737], [-11.069, -6.39, 10.74], [-9.493, -3.653, 10.741], [-7.909, -0.909, 10.734], [-7.911, -6.393, 10.737], [-6.333, -3.654, 10.725], [-4.742, -0.908, 10.723], [-15.822, -3.656, 10.734], [-14.232, -0.919, 10.725], [-1.575, -0.916, 10.733], [-9.49, 1.827, 10.738], [-15.82, -5.48, 8.962], [-14.238, -2.74, 8.962], [-12.656, -0.0, 8.962], [-12.656, -5.48, 8.962], [-11.074, -2.74, 8.962], [-9.492, 0.0, 8.962], [-9.492, -5.48, 8.962], [-7.91, -2.74, 8.962], [-6.328, -0.0, 8.962], [-6.328, -5.48, 8.962], [-4.746, -2.74, 8.962], [-3.164, -0.0, 8.962], [0.0, 0.0, 8.962], [-7.91, 0.914, 7.189], [-14.237, -4.566, 7.189], [-12.655, -1.826, 7.189], [-4.746, 0.914, 7.189], [-11.074, -4.566, 7.189], [-9.492, -1.826, 7.189], [-9.492, -7.306, 7.189], [-7.91, -4.566, 7.189], [-6.328, -1.826, 7.189], [-17.401, -4.566, 7.189], [-4.746, -4.566, 7.189], [-3.164, -1.826, 7.189], [-11.074, 0.914, 7.189], [-14.238, -6.394, 7.189], [-12.656, -3.654, 7.189], [-11.074, -0.914, 7.189], [-11.074, -6.394, 7.189], [-9.493, -3.654, 7.189], [-7.911, -0.914, 7.189], [-7.911, -6.394, 7.189], [-6.329, -3.654, 7.189], [-4.747, -0.914, 7.189], [-15.82, -3.654, 7.189], [-14.238, -0.914, 7.189], [-1.583, -0.914, 7.189], [-9.493, 1.826, 7.189], [-15.82, -5.48, 5.5], [-14.238, -2.74, 5.5], [-12.656, -0.0, 5.5], [-12.656, -5.48, 5.5], [-11.074, -2.74, 5.5], [-9.492, -0.0, 5.5], [-9.492, -5.48, 5.5], [-7.91, -2.74, 5.5], [-6.328, -0.0, 5.5], [-6.328, -5.48, 5.5], [-4.746, -2.74, 5.5], [-3.164, 0.0, 5.5], [-0.0, -0.0, 5.5], [-19.025, -3.979, 16.603], [-15.768, -0.013, 16.064], [-17.297, -6.497, 16.631], [-13.113, -2.41, 16.601], [-22.218, -1.85, 16.649], [-26.329, -6.377, 16.581], [-20.543, -6.669, 16.59], [-15.992, -3.338, 16.581], [-18.4, -9.266, 16.606], [-14.358, -5.937, 16.595], [-22.853, -4.717, 16.544], [-19.415, -1.011, 16.591], [-22.808, -5.221, 19.761], [-18.656, -1.109, 19.765], [-20.289, -7.39, 19.756], [-16.34, -3.405, 19.789], [-13.955, -5.6, 19.776], [-10.052, -1.581, 19.775], [-19.976, -3.914, 19.759], [-23.799, -8.078, 19.705], [-17.494, -6.211, 19.782], [-13.573, -2.001, 19.768], [-22.255, -1.641, 19.801], [-26.26, -5.722, 19.783], [-19.401, -4.384, 22.692], [-15.446, -0.274, 22.692], [-17.028, -6.667, 22.692], [-13.073, -2.557, 22.692], [-21.774, -2.101, 22.692], [-25.728, -6.211, 22.692], [-20.785, -7.01, 22.692], [-16.83, -2.9, 22.692], [-18.412, -9.293, 22.692], [-14.457, -5.183, 22.692], [-23.158, -4.727, 22.692], [-19.203, -0.616, 22.692], [-22.564, -5.297, 25.626], [-18.61, -1.187, 25.626], [-20.192, -7.581, 25.626], [-16.237, -3.471, 25.626], [-13.864, -5.754, 25.626], [-9.909, -1.644, 25.626], [-19.994, -3.813, 25.626], [-23.949, -7.923, 25.626], [-17.621, -6.097, 25.626], [-13.666, -1.987, 25.626], [-22.367, -1.53, 25.626], [-26.322, -5.64, 25.626]]}, "structure_relaxed_by_DFT": {"cell_angstrom": [[-11.074, 2.74, 0.0], [-7.91, -8.22, 0.0], [0.0, 0.0, 31.125]], "elements": ["B", "B", "B", "B", "B", "B", "B", "B", "B", "B", "B", "B", "B", "B", "B", "B", "B", "B", "B", "B", "B", "B", "B", "B", "B", "B", "Zr", "Zr", "Zr", "Zr", "Zr", "Zr", "Zr", "Zr", "Zr", "Zr", "Zr", "Zr", "Zr", "B", "B", "B", "B", "B", "B", "B", "B", "B", "B", "B", "B", "B", "B", "B", "B", "B", "B", "B", "B", "B", "B", "B", "B", "B", "B", "Zr", "Zr", "Zr", "Zr", "Zr", "Zr", "Zr", "Zr", "Zr", "Zr", "Zr", "Zr", "Zr", "B", "B", "B", "B", "B", "B", "B", "B", "B", "B", "B", "B", "B", "B", "B", "B", "B", "B", "B", "B", "B", "B", "B", "B", "B", "B", "Zr", "Zr", "Zr", "Zr", "Zr", "Zr", "Zr", "Zr", "Zr", "Zr", "Zr", "Zr", "Zr", "Sn", "Sn", "Sn", "Sn", "Sn", "Sn", "Sn", "Sn", "Sn", "Sn", "Sn", "Sn", "Sn", "Sn", "Sn", "Sn", "Sn", "Sn", "Sn", "Sn", "Sn", "Sn", "Sn", "Sn", "Sn", "Sn", "Sn", "Sn", "Sn", "Sn", "Sn", "Sn", "Sn", "Sn", "Sn", "Sn", "Sn", "Sn", "Sn", "Sn", "Sn", "Sn", "Sn", "Sn", "Sn", "Sn", "Sn", "Sn"], "positions_angstrom": [[-7.896, 0.916, 14.217], [-14.235, -4.568, 14.24], [-12.68, -1.835, 14.253], [-4.723, 0.894, 14.245], [-11.071, -4.565, 14.246], [-9.49, -1.823, 14.248], [-9.488, -7.309, 14.25], [-7.904, -4.537, 14.258], [-6.304, -1.824, 14.201], [-17.406, -4.562, 14.218], [-4.754, -4.551, 14.204], [-3.167, -1.844, 14.203], [-11.074, 0.901, 14.219], [-14.24, -6.391, 14.235], [-12.674, -3.654, 14.244], [-11.065, -0.912, 14.24], [-11.06, -6.414, 14.248], [-9.48, -3.634, 14.247], [-7.895, -0.899, 14.232], [-7.911, -6.4, 14.247], [-6.322, -3.636, 14.208], [-4.731, -0.924, 14.203], [-15.834, -3.651, 14.236], [-14.25, -0.918, 14.205], [-1.572, -0.931, 14.234], [-9.488, 1.826, 14.237], [-15.819, -5.474, 12.514], [-14.255, -2.741, 12.506], [-12.659, -0.014, 12.516], [-12.645, -5.49, 12.536], [-11.084, -2.742, 12.536], [-9.484, -0.002, 12.515], [-9.486, -5.469, 12.539], [-7.899, -2.723, 12.506], [-6.311, 0.002, 12.516], [-6.337, -5.469, 12.525], [-4.743, -2.74, 12.442], [-3.151, -0.017, 12.503], [-11.077, 2.734, 12.517], [-7.907, 0.915, 10.735], [-14.235, -4.569, 10.738], [-12.652, -1.832, 10.735], [-4.742, 0.918, 10.734], [-11.072, -4.567, 10.741], [-9.494, -1.828, 10.738], [-9.49, -7.304, 10.739], [-7.914, -4.567, 10.737], [-6.331, -1.823, 10.726], [-17.404, -4.566, 10.736], [-4.748, -4.573, 10.727], [-3.157, -1.826, 10.726], [-11.072, 0.911, 10.735], [-14.236, -6.391, 10.736], [-12.653, -3.656, 10.741], [-11.071, -0.915, 10.737], [-11.071, -6.39, 10.741], [-9.494, -3.654, 10.742], [-7.91, -0.909, 10.732], [-7.911, -6.393, 10.738], [-6.333, -3.655, 10.727], [-4.743, -0.908, 10.726], [-15.823, -3.657, 10.733], [-14.232, -0.919, 10.726], [-1.576, -0.914, 10.732], [-9.491, 1.827, 10.737], [-15.82, -5.48, 8.962], [-14.238, -2.74, 8.962], [-12.656, 0.0, 8.962], [-12.656, -5.48, 8.962], [-11.074, -2.74, 8.962], [-9.492, 0.0, 8.962], [-9.492, -5.48, 8.962], [-7.91, -2.74, 8.962], [-6.328, 0.0, 8.962], [-6.328, -5.48, 8.962], [-4.746, -2.74, 8.962], [-3.164, 0.0, 8.962], [0.0, 0.0, 8.962], [-7.91, 0.914, 7.189], [-14.237, -4.566, 7.189], [-12.655, -1.826, 7.189], [-4.746, 0.914, 7.189], [-11.074, -4.566, 7.189], [-9.492, -1.826, 7.189], [-9.492, -7.306, 7.189], [-7.91, -4.566, 7.189], [-6.328, -1.826, 7.189], [-17.401, -4.566, 7.189], [-4.746, -4.566, 7.189], [-3.164, -1.826, 7.189], [-11.074, 0.914, 7.189], [-14.238, -6.394, 7.189], [-12.656, -3.654, 7.189], [-11.074, -0.914, 7.189], [-11.074, -6.394, 7.189], [-9.493, -3.654, 7.189], [-7.911, -0.914, 7.189], [-7.911, -6.394, 7.189], [-6.329, -3.654, 7.189], [-4.747, -0.914, 7.189], [-15.82, -3.654, 7.189], [-14.238, -0.914, 7.189], [-1.583, -0.914, 7.189], [-9.493, 1.826, 7.189], [-15.82, -5.48, 5.5], [-14.238, -2.74, 5.5], [-12.656, 0.0, 5.5], [-12.656, -5.48, 5.5], [-11.074, -2.74, 5.5], [-9.492, 0.0, 5.5], [-9.492, -5.48, 5.5], [-7.91, -2.74, 5.5], [-6.328, 0.0, 5.5], [-6.328, -5.48, 5.5], [-4.746, -2.74, 5.5], [-3.164, 0.0, 5.5], [-0.0, 0.0, 5.5], [-19.29, -4.007, 16.634], [-15.815, 0.005, 16.016], [-17.379, -6.416, 16.602], [-13.186, -2.521, 16.567], [-22.108, -1.829, 16.657], [-26.522, -6.234, 16.579], [-20.612, -6.8, 16.585], [-16.151, -3.422, 16.583], [-18.509, -9.271, 16.624], [-14.351, -5.915, 16.6], [-22.858, -4.685, 16.551], [-19.281, -1.01, 16.58], [-22.787, -5.21, 19.647], [-18.624, -1.151, 19.629], [-20.316, -7.375, 19.647], [-16.279, -3.392, 19.654], [-13.988, -5.697, 19.634], [-10.051, -1.581, 19.629], [-19.991, -3.893, 19.636], [-23.793, -8.077, 19.579], [-17.516, -6.191, 19.638], [-13.559, -1.988, 19.612], [-22.305, -1.636, 19.661], [-26.284, -5.793, 19.658], [-19.424, -4.382, 22.608], [-15.469, -0.272, 22.608], [-17.051, -6.665, 22.608], [-13.096, -2.555, 22.608], [-21.797, -2.099, 22.608], [-25.752, -6.209, 22.608], [-20.808, -7.008, 22.608], [-16.853, -2.898, 22.608], [-18.435, -9.291, 22.608], [-14.48, -5.181, 22.608], [-23.181, -4.725, 22.608], [-19.226, -0.614, 22.608], [-22.588, -5.295, 25.542], [-18.633, -1.185, 25.542], [-20.215, -7.579, 25.542], [-16.26, -3.469, 25.542], [-13.887, -5.752, 25.542], [-9.932, -1.642, 25.542], [-20.017, -3.811, 25.542], [-23.972, -7.921, 25.542], [-17.644, -6.095, 25.542], [-13.689, -1.985, 25.542], [-22.39, -1.528, 25.542], [-26.345, -5.638, 25.542]]}, "work_of_adhesion_is_capped": "The calculated work to part is larger than the metal's own work of cohesion, so the work of adhesion is the latter. The work to part is the interface's, and a margin of under about 0.1 J/m² doesn't settle which would break first.", "run_times": ["search of a film's placings with PET-MAD (165 atoms): 80 s on 16 vCPUs (AMD EPYC).", "r²SCAN+rVV10 relaxation of a slab, 5 runs (48 to 165 atoms): 58 to 1,043 s each on 16 vCPUs (AMD EPYC, Intel Xeon)."]}